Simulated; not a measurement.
{"material": "amorphous SiO₂/largely crystalline HfO₂ with an oxide layer of 50% Mo and 50% Tm", "family": "dipole layers between amorphous silica and largely crystalline hafnia", "design": {"dopant": "Mo", "codopant": "Tm", "share": 50}, "added_cations_1e14_per_cm2": {"Mo": 3.63, "Tm": 3.63}, "method": "Learned potentials made this structure. NEP89 quenched the two films, and PET-MAD relaxed them, and then, with every mass set to 25 u, melted the middle of the stack at 5000 K, held it at 3200 K for 4.5 ps, cooled it to 1400 K in 9 ps and then to 100 K, and relaxed it. r²SCAN in our DFT code at 500 eV (PAW, Γ point, dipole correction) then relaxed it for up to 12 steps, towards 0.12 eV/Å. Atoms tagged 0 stayed where the potentials put them, and those tagged 2 moved as one body. The undoped stacks' and crystalline oxides' values were calculated beforehand in our DFT code, with the same PAW files. A threshold shift is the vacuum step of a blank, which is the same stack with a layer of HfO₂, less this stack's. The learned potential is poor for open 4f shells, so it melted Lu in place of Tm, and only the DFT relaxation tells the two apart. There Tm is trivalent, with its 4f electrons held in the core, so their levels are left out of the gap.", "check_against_measurements": "This method missed its check: for six elements, differences between mean shifts were 0.32 V off, where 0.25 was allowed and predicting no change gives 0.44. That supports a large change's direction, and not its size. The other quantities are unchecked. No measured shift was compared for Mo. No measured shift was compared for Tm.", "limits": "There is no silicon channel, gate metal or fixed charge, and the layer was put at the interface by hand. The potentials have no explicit long-range electrostatics. PET-MAD's energies favour large dipoles more than r²SCAN's do, so it probably exaggerates differences between layers. The slab's free faces can set its gap. The melt's height is fixed by an assumed volume for each oxide, which the added thickness mostly repeats.", "note": "This is one small glass. Its step scatters from glass to glass by 0.6 to 1.2 V, depending on the layer, so only the mean of many is a prediction. A state's shares are as our DFT code divides it among the atoms, and another division would give other shares.", "caution": "Some of these results are doubtful; see the notes after them.", "zero_of_the_shifts": "The blank only adds HfO₂ to HfO₂, which should shift nothing, yet its vacuum step lies 0.26 ± 0.05 V from that of the stack with no layer, for an unknown cause. So the zero of these shifts is unsure by about that much, and those from the blank were mostly more negative than the measured ones. This layer's mean shift is negative from the blank and positive from the stack with no layer, so the calculation doesn't show which way it moves a threshold.", "threshold_shift_of_all_cells_V": {"mean": -0.023, "standard_error": 0.073, "cells": 126, "mean_from_the_stack_with_no_layer": 0.239}, "r2SCAN": {"vacuum_step_hafnia_less_silica_eV": -1.317, "slab_gap_eV": 3.11, "highest_filled_state_shares": {"O": 0.95, "Si": 0.0, "Hf": 0.04, "Tm": 0.01, "Mo": 0.0}, "lowest_empty_state_shares": {"O": 0.4, "Si": 0.0, "Hf": 0.03, "Tm": 0.01, "Mo": 0.56}, "threshold_shift_V": -0.022, "largest_force_left_eV_per_angstrom": 0.106, "dopants": {"Mo": {"effective_coordination_number": 3.79, "oxygen_bond_angstrom": 1.759, "share_of_its_oxygens_on_Si": 0.0, "share_of_its_oxygens_on_Hf": 0.4}, "Tm": {"effective_coordination_number": 6.05, "oxygen_bond_angstrom": 2.246, "share_of_its_oxygens_on_Si": 0.14, "share_of_its_oxygens_on_Hf": 0.68}}, "Si_O_Si_bridges": 47, "oxygens_on_one_Si": 2, "O_O_bonds": 0}, "structure_from_the_learned_potentials": {"cell_angstrom": [10.5, 10.5, 30.0], "elements": "O Si O O O O Si O O O Si O O O Si O O Si O Si O Si O O O Si O Si Si O Si Si O O O O Si O O O O O Si O O O O O Si Si Si Si O O O O O O O O Si O O Si Si Si O O Si O Si O Hf O O O Hf Hf Hf O O O Hf Hf O O O Hf Hf O O Hf O O O O Hf O O Hf Hf Hf O O O O O O Hf O Hf O O O O O Hf O Hf Hf O Hf O Hf O O O O O O Hf O Hf O O O O O Hf Hf O O O O Tm O O O O O O Mo Tm O O Mo Tm O O O O Mo O O O Tm O O O Mo", "tags": "10101111011001011011101010001011110111000010000100101010010000010110110022222221112212211212111112211222112221112121212121212121221122121211121111111111111111111111111111", "positions_angstrom": [[8.669, 3.009, 12.837], [9.276, 6.598, 8.773], [2.51, 0.449, 11.141], [2.996, 5.014, 5.056], [6.804, 2.48, 10.883], [8.702, 8.449, 12.108], [1.472, 3.217, 13.985], [10.372, 10.379, 11.817], [1.563, 6.036, 6.787], [8.711, 6.424, 10.266], [1.07, 0.985, 11.72], [9.256, 2.443, 7.341], [2.486, 1.594, 8.781], [6.445, 7.779, 19.332], [8.118, 1.306, 7.23], [8.354, 0.373, 13.36], [1.438, 6.577, 12.647], [5.619, 5.34, 8.327], [4.382, 3.037, 11.827], [3.428, 0.595, 9.801], [9.167, 0.613, 19.216], [3.418, 9.474, 7.31], [6.382, 4.561, 12.329], [8.483, 7.932, 8.255], [5.035, 0.838, 10.141], [4.455, 5.193, 5.759], [5.246, 6.572, 5.397], [1.819, 4.564, 6.124], [7.944, 1.899, 13.819], [4.248, 5.209, 7.417], [5.97, 3.005, 12.157], [0.817, 3.519, 10.236], [2.642, 4.119, 13.373], [2.284, 4.059, 10.688], [0.328, 7.123, 8.72], [4.085, 5.709, 11.918], [8.761, 10.075, 11.99], [0.501, 1.994, 10.612], [0.644, 3.569, 8.628], [4.739, 2.2, 7.473], [10.146, 8.079, 6.346], [4.772, 8.794, 6.734], [8.232, 6.953, 11.72], [6.522, 4.073, 7.808], [7.016, 1.912, 6.196], [3.622, 9.763, 8.913], [6.17, 6.789, 7.855], [7.654, 10.496, 10.855], [5.922, 2.996, 6.717], [5.887, 7.631, 6.482], [6.665, 1.081, 10.099], [8.675, 8.676, 6.829], [1.284, 1.86, 13.103], [8.685, 10.321, 6.878], [10.258, 4.352, 11.159], [0.257, 4.085, 6.021], [2.465, 3.141, 6.645], [8.82, 5.82, 12.752], [2.119, 8.528, 7.163], [7.323, 1.287, 8.644], [10.026, 3.853, 7.474], [3.101, 0.407, 6.577], [5.366, 3.873, 5.457], [5.646, 5.717, 11.47], [0.922, 7.451, 7.226], [9.529, 4.361, 12.604], [6.587, 7.003, 11.716], [9.201, 5.213, 7.874], [3.313, 4.264, 11.919], [5.544, 5.317, 9.906], [3.167, 1.871, 7.325], [7.318, 8.254, 5.992], [9.604, 2.373, 23.414], [8.249, 9.377, 24.875], [2.998, 5.873, 24.884], [8.249, 5.872, 24.876], [9.617, 5.872, 23.407], [6.948, 4.12, 24.514], [9.617, 9.374, 23.406], [9.271, 5.914, 21.313], [4.057, 0.53, 19.447], [9.27, 9.353, 21.214], [1.702, 7.622, 24.514], [6.954, 7.623, 24.506], [1.283, 0.672, 19.251], [8.19, 0.637, 22.924], [5.799, 2.375, 24.942], [0.106, 2.305, 19.466], [2.67, 7.756, 17.415], [2.941, 4.115, 22.933], [9.417, 4.193, 19.369], [1.694, 0.625, 24.522], [2.362, 7.146, 15.462], [4.061, 9.328, 21.358], [6.789, 5.624, 20.522], [6.834, 2.52, 20.644], [5.365, 9.431, 19.803], [0.547, 2.373, 24.944], [5.47, 4.121, 23.13], [5.217, 2.219, 19.413], [2.757, 4.044, 20.76], [4.365, 5.873, 23.412], [0.221, 4.12, 23.131], [5.809, 5.878, 24.934], [6.372, 5.72, 17.714], [9.342, 2.306, 21.232], [2.953, 7.625, 22.93], [5.468, 0.627, 23.13], [4.352, 2.374, 23.421], [1.556, 2.412, 21.113], [2.577, 0.62, 20.842], [4.077, 5.971, 21.163], [5.81, 9.372, 24.936], [8.648, 9.737, 16.576], [5.48, 7.625, 23.118], [6.031, 0.538, 16.285], [6.947, 0.626, 24.513], [3.657, 0.907, 14.874], [4.364, 9.375, 23.414], [7.979, 7.583, 20.757], [2.99, 2.376, 24.902], [2.611, 7.612, 20.859], [8.191, 4.114, 22.925], [8.097, 4.157, 20.868], [0.557, 5.877, 24.938], [1.543, 9.322, 21.032], [2.998, 9.376, 24.886], [4.118, 2.379, 21.208], [0.221, 0.627, 23.131], [2.94, 0.637, 22.935], [5.124, 6.145, 19.333], [6.556, 0.51, 19.106], [1.696, 4.12, 24.52], [8.241, 2.375, 24.893], [4.348, 4.104, 19.264], [0.231, 7.624, 23.121], [6.685, 2.952, 17.826], [8.204, 7.625, 22.92], [7.947, 0.628, 20.806], [0.106, 5.868, 19.261], [6.794, 9.441, 21.188], [0.557, 9.37, 24.937], [5.05, 4.218, 15.794], [9.883, 2.381, 17.542], [2.86, 4.081, 17.23], [8.3, 2.153, 15.358], [10.324, 8.218, 14.499], [3.93, 7.923, 19.263], [1.452, 7.582, 19.048], [3.717, 9.453, 16.999], [0.535, 5.439, 17.341], [4.293, 0.615, 16.401], [8.026, 1.202, 17.333], [1.54, 5.765, 20.782], [8.021, 4.779, 15.75], [6.556, 4.356, 16.641], [0.074, 9.36, 19.441], [3.634, 6.035, 17.678], [2.365, 9.102, 13.357], [1.607, 3.218, 15.597], [9.325, 7.469, 19.247], [1.58, 7.708, 13.901], [0.83, 9.028, 17.114], [0.26, 0.504, 15.223], [0.088, 4.171, 13.88], [10.038, 3.931, 16.182], [1.671, 3.726, 18.993], [6.355, 2.142, 13.473], [3.983, 2.127, 17.428], [10.212, 9.526, 15.804]]}, "structure_after_r2SCAN": {"cell_angstrom": [10.5, 10.5, 30.0], "elements": "O Si O O O O Si O O O Si O O O Si O O Si O Si O Si O O O Si O Si Si O Si Si O O O O Si O O O O O Si O O O O O Si Si Si Si O O O O O O O O Si O O Si Si Si O O Si O Si O Hf O O O Hf Hf Hf O O O Hf Hf O O O Hf Hf O O Hf O O O O Hf O O Hf Hf Hf O O O O O O Hf O Hf O O O O O Hf O Hf Hf O Hf O Hf O O O O O O Hf O Hf O O O O O Hf Hf O O O O Tm O O O O O O Mo Tm O O Mo Tm O O O O Mo O O O Tm O O O Mo", "tags": "10101111011001011011101010001011110111000010000100101010010000010110110022222221112212211212111112211222112221112121212121212121221122121211121111111111111111111111111111", "positions_angstrom": [[8.54, 2.926, 12.831], [9.276, 6.598, 8.773], [2.45, 0.397, 11.11], [2.996, 5.014, 5.056], [6.744, 2.469, 10.847], [8.613, 8.38, 12.057], [1.337, 3.103, 13.945], [10.304, 10.286, 11.741], [1.563, 6.036, 6.787], [8.659, 6.39, 10.238], [0.988, 0.905, 11.651], [9.256, 2.443, 7.341], [2.486, 1.594, 8.781], [6.085, 7.504, 19.307], [8.118, 1.306, 7.23], [8.282, 0.277, 13.3], [1.284, 6.365, 12.554], [5.619, 5.34, 8.327], [4.283, 2.983, 11.794], [3.402, 0.586, 9.801], [8.814, 0.35, 19.138], [3.418, 9.474, 7.31], [6.272, 4.492, 12.341], [8.483, 7.932, 8.255], [5.004, 0.824, 10.145], [4.455, 5.193, 5.759], [5.246, 6.572, 5.397], [1.819, 4.564, 6.124], [7.813, 1.778, 13.76], [4.248, 5.209, 7.417], [5.869, 2.94, 12.118], [0.73, 3.452, 10.232], [2.551, 4.0, 13.405], [2.166, 4.0, 10.74], [0.328, 7.123, 8.72], [3.99, 5.641, 11.93], [8.695, 9.996, 11.928], [0.423, 1.908, 10.535], [0.644, 3.569, 8.628], [4.739, 2.2, 7.473], [10.146, 8.079, 6.346], [4.772, 8.794, 6.734], [8.142, 6.884, 11.69], [6.522, 4.073, 7.808], [7.016, 1.912, 6.196], [3.622, 9.763, 8.913], [6.17, 6.789, 7.855], [7.598, 10.454, 10.81], [5.922, 2.996, 6.717], [5.887, 7.631, 6.482], [6.63, 1.061, 10.076], [8.675, 8.676, 6.829], [1.158, 1.772, 13.034], [8.685, 10.321, 6.878], [10.106, 4.236, 11.109], [0.257, 4.085, 6.021], [2.465, 3.141, 6.645], [8.713, 5.736, 12.713], [2.119, 8.528, 7.163], [7.323, 1.287, 8.644], [10.026, 3.853, 7.474], [3.101, 0.407, 6.577], [5.366, 3.873, 5.457], [5.551, 5.656, 11.475], [0.922, 7.451, 7.226], [9.406, 4.271, 12.563], [6.502, 6.935, 11.706], [9.201, 5.213, 7.874], [3.211, 4.2, 11.95], [5.475, 5.285, 9.902], [3.167, 1.871, 7.325], [7.318, 8.254, 5.992], [9.202, 2.096, 23.344], [7.847, 9.1, 24.805], [2.596, 5.596, 24.815], [7.847, 5.596, 24.806], [9.215, 5.595, 23.338], [6.545, 3.844, 24.444], [9.214, 9.097, 23.336], [8.882, 5.643, 21.254], [3.705, 0.279, 19.41], [8.894, 9.072, 21.126], [1.3, 7.346, 24.445], [6.552, 7.347, 24.436], [0.936, 0.41, 19.184], [7.788, 0.36, 22.855], [5.397, 2.098, 24.873], [-0.237, 2.046, 19.408], [2.393, 7.523, 17.361], [2.538, 3.838, 22.864], [9.08, 3.924, 19.311], [1.292, 0.348, 24.452], [2.153, 6.959, 15.377], [3.683, 9.046, 21.283], [6.418, 5.314, 20.43], [6.481, 2.24, 20.572], [5.006, 9.17, 19.733], [0.144, 2.096, 24.874], [5.067, 3.844, 23.06], [4.873, 1.953, 19.359], [2.394, 3.776, 20.693], [3.962, 5.596, 23.342], [-0.181, 3.844, 23.062], [5.407, 5.601, 24.864], [6.051, 5.486, 17.663], [8.974, 2.03, 21.166], [2.551, 7.348, 22.86], [5.066, 0.35, 23.06], [3.95, 2.098, 23.351], [1.192, 2.148, 21.057], [2.209, 0.347, 20.776], [3.705, 5.696, 21.087], [5.408, 9.095, 24.866], [8.458, 9.568, 16.388], [5.077, 7.348, 23.048], [5.8, 0.31, 16.129], [6.545, 0.349, 24.443], [3.383, 0.637, 14.8], [3.962, 9.098, 23.344], [7.633, 7.309, 20.685], [2.588, 2.099, 24.833], [2.243, 7.345, 20.783], [7.789, 3.837, 22.856], [7.746, 3.885, 20.798], [0.155, 5.6, 24.869], [1.168, 9.043, 20.948], [2.596, 9.099, 24.816], [3.753, 2.122, 21.143], [-0.182, 0.351, 23.061], [2.537, 0.36, 22.865], [4.772, 5.876, 19.273], [6.205, 0.243, 19.001], [1.294, 3.843, 24.451], [7.839, 2.098, 24.824], [3.995, 3.824, 19.176], [-0.171, 7.347, 23.052], [6.388, 2.718, 17.758], [7.802, 7.348, 22.851], [7.583, 0.357, 20.727], [-0.226, 5.595, 19.151], [6.412, 9.2, 21.122], [0.154, 9.094, 24.867], [4.708, 3.98, 15.771], [9.588, 2.122, 17.485], [2.605, 3.808, 17.19], [8.129, 1.97, 15.311], [10.215, 8.15, 14.327], [3.58, 7.667, 19.193], [1.113, 7.306, 18.952], [3.523, 9.19, 16.95], [0.189, 5.175, 17.251], [4.064, 0.346, 16.308], [7.718, 0.945, 17.262], [1.173, 5.495, 20.705], [7.688, 4.535, 15.676], [6.235, 4.127, 16.589], [-0.283, 9.086, 19.345], [3.308, 5.783, 17.626], [2.34, 8.826, 13.193], [1.377, 3.003, 15.548], [8.972, 7.186, 19.174], [1.445, 7.522, 13.786], [0.608, 8.824, 17.029], [0.152, 0.39, 15.198], [-0.028, 4.073, 13.819], [9.732, 3.637, 16.078], [1.333, 3.469, 18.929], [6.23, 2.011, 13.396], [3.722, 1.826, 17.353], [10.06, 9.395, 15.689]]}, "notes_on_the_results": {"known_limit": "Where our DFT code holds a lanthanide's 4f shell in the core, it uses pslibrary's PAW files with an added f projector. That projector was set by agreement with VASP, so a repeat in VASP isn't wholly independent. "}, "run_times": ["melt and quench of 2 cells with the learned potential PET-MAD, 64 runs (170 atoms): 2,460 to 6,256 s each on 4 vCPUs (AMD EPYC, Intel Xeon).", "r²SCAN relaxation in our DFT code, 127 runs (170 atoms): 142 to 1,276 s each on 16 vCPUs (AMD EPYC, Intel Xeon).", "HSE06 single point in our DFT code, 4 runs (170 atoms): 620 to 1,234 s each on 16 vCPUs (AMD EPYC, Intel Xeon)."]}